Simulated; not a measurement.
{"formula": "ScIrAu2", "space_group": "P4/mmm", "property": "electric field gradients and quadrupole couplings", "method": {"name": "r²SCAN", "program": "dft", "known_error": "These runs use's own PAW data, which differ from the ground state's."}, "notes": ["The gradients are for atoms at rest. Vzz is the tensor's principal value of largest size. A coupling is the size of eQVzz/h, for the isotope's tabulated quadrupole moment Q (Stone, IAEA, INDC(NDS)-0833, 2021).", "Spin–orbit coupling is left out, which can move the gradients at and beside Ir and Au. In our tests it moved some heavy elements' by next to nothing, and Bi's in Bi₂Se₃ by over half."], "caution": "Some of these results are doubtful; see the notes after them.", "structure": {"cell": {"a": 3.974, "c": 4.205}, "sites": [["Sc", "1a", 0, 0, 0], ["Ir", "1c", 0.5, 0.5, 0], ["Au", "2e", 0, 0.5, 0.5]], "relaxed_in": "r²SCAN", "starting_structure": "a calculated one from the Alexandria database"}, "values": {"sites": {"Sc": {"Vzz_1e21_V_per_m2": 2.21, "asymmetry": 0.0, "isotope": "45Sc", "quadrupole_coupling_size_MHz": 11.7, "highest_NQR_line_MHz": 2.52}, "Ir": {"Vzz_1e21_V_per_m2": -11.9, "asymmetry": 0.0, "isotope": "191Ir", "quadrupole_coupling_size_MHz": 235, "highest_NQR_line_MHz": 118}, "Au": {"Vzz_1e21_V_per_m2": 16.9, "asymmetry": 0.1, "Vzz_axis": "at right angles to c", "isotope": "197Au", "quadrupole_coupling_size_MHz": 223, "highest_NQR_line_MHz": 112}}}, "ground_state": {"method": "r²SCAN", "program": "dft", "energy_above_hull_meV_per_atom": 77, "magnetic_order": "none"}, "notes_on_the_results": {"notes": ["Among the atoms of Au, Vzz lies along 2 different directions.", "By Löwdin's projections in the DFT code, Au's d orbitals hold 9.61 electrons, and dxy + dx²−y² − (dxz + dyz)/2 − dz² is −0.01, with z along the axis of Vzz. These counts move charge from anions to cations, so they compare only between sites with like neighbours, and to about 0.03 electron. A positive imbalance makes Vzz more positive, but uneven p orbitals, which aren't counted, often outweigh it.", "The gradient at Au is less sure than the known error says. Those of linear gold(I) were 11 to 38% too small, and those of square-planar gold(III) up to 1.9 mm/s off, most of all where the measured one is near zero.", "The gradient at Ir is less sure than the known error says.", "At Sc and Ir, a coarser mesh of k-points may change the gradient by up to a quarter, or by 0.04 × 10²¹ V/m² where it is small."]}, "run_times": {"this_property": ["r²SCAN single point with electric field gradients (4 atoms, 14,896 k-points): 2.1 min on 4 vCPUs (Intel Xeon).", "r²SCAN single point with electric field gradients on a coarser k-mesh as a check (4 atoms, 5,850 k-points): 21 s on 4 vCPUs (Intel Xeon).", "r²SCAN single point (4 atoms, 3,136 k-points): 19 s on 4 vCPUs (AMD EPYC).", "Together these used 11 vCPU-minutes."]}}